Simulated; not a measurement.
{"formula": "Ca6Pb2NH", "space_group": "Fm-3m", "property": "band gap", "method": {"name": "HSE06, without phonons or spin–orbit coupling, but for the values that name the coupling", "program": "dft", "known_error": "In our tests on 56 compounds of Tl, Pb or Bi, HSE06 without spin–orbit coupling missed the measured gap by 0.5 eV on average, and was usually too wide."}, "notes": ["The change that spin–orbit coupling makes to the gap is from HSE06 made self-consistent with it.", "In our tests on 16 gaps under 4 eV, HSE06 with the coupling was 0.2 eV narrower than measured on average, and it can be 1 eV narrower in an ionic crystal.", "The remaining notes are on the crystal's structure and ground state.", "The ground state's two gaps alone don't show whether spin–orbit coupling has inverted the bands."], "values": {"band_gap_eV": 1.04, "gap_type": "direct", "valence_top_at": "Γ", "conduction_bottom_at": "Γ", "least_direct_gap_eV": 1.04, "band_gap_with_spin_orbit_eV": 0.77, "least_direct_gap_with_spin_orbit_eV": 0.77}, "structure": {"cell": {"a": 9.867}, "sites": [["Ca", "24e", 0.2398, 0, 0], ["Pb", "8c", 0.25, 0.25, 0.25], ["N", "4a", 0, 0, 0], ["H", "4b", 0.5, 0.5, 0.5]], "relaxed_in": "r²SCAN", "starting_structure": "a calculated one from the Alexandria database"}, "ground_state": {"method": "r²SCAN", "program": "dft", "energy_above_hull_meV_per_atom": 0, "band_gap_eV": 0.79, "band_gap_with_spin_orbit_eV": 0.53, "magnetic_order": "none"}, "run_times": {"this_property": ["HSE06 single point (10 atoms, 4×4×4 k-mesh): 9 s on 16 vCPUs (Intel Xeon).", "HSE06+SOC single point (10 atoms, 4×4×4 k-mesh): 44 s on 16 vCPUs (AMD EPYC).", "Together these used 14 vCPU-minutes."]}}